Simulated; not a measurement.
{"formula": "Co5PtSe12", "space_group": "C2/m", "property": "electric field gradients and quadrupole couplings", "method": {"name": "r²SCAN+rVV10", "program": "dft", "known_error": "In our tests on 74 crystals, 83 quadrupole couplings of various elements lay typically 10% from the measured ones, and within 25% four times in five, though small ones can be far off."}, "notes": ["The gradients are for atoms at rest. Vzz is the tensor's principal value of largest size. A coupling is the size of eQVzz/h, for the isotope's tabulated quadrupole moment Q (Stone, IAEA, INDC(NDS)-0833, 2021). A site's number counts its element's sites in the structure's order.", "Spin–orbit coupling is left out, which can move the gradients at and beside Pt. In our tests it moved some heavy elements' by next to nothing, and Bi's in Bi₂Se₃ by over half."], "caution": "Some of these results are doubtful; see the notes after them.", "structure": {"cell": {"a": 6.029, "b": 10.443, "c": 10.877, "beta": 100.74}, "sites": [["Co", "2a", 0, 0, 0], ["Co", "4g", 0, 0.3305, 0], ["Co", "4h", 0, 0.1666, 0.5], ["Pt", "2d", 0, 0.5, 0.5], ["Se", "4i", 0.1078, 0, 0.3776], ["Se", "4i", 0.2953, 0, 0.8849], ["Se", "8j", 0.1344, 0.3247, 0.3776], ["Se", "8j", 0.2064, 0.1663, 0.1171]], "relaxed_in": "r²SCAN+rVV10", "starting_structure": "a calculated one from the Alexandria database"}, "values": {"sites": {"Co1": {"Vzz_1e21_V_per_m2": 1.88, "asymmetry": 0.29, "Vzz_axis": "at 59° to its shortest bond (to Se)", "isotope": "59Co", "quadrupole_coupling_size_MHz": 19.1, "highest_NQR_line_MHz": 4.06}, "Co2": {"Vzz_1e21_V_per_m2": 1.87, "asymmetry": 0.11, "Vzz_axis": "at 58° to its shortest bond (to Se)", "isotope": "59Co", "quadrupole_coupling_size_MHz": 19.0, "highest_NQR_line_MHz": 4.07}, "Co3": {"Vzz_1e21_V_per_m2": 2.58, "asymmetry": 0.0, "Vzz_axis": "at 56° to its shortest bond (to Se)", "isotope": "59Co", "quadrupole_coupling_size_MHz": 26.2, "highest_NQR_line_MHz": 5.61}, "Pt": {"Vzz_1e21_V_per_m2": null}, "Se1": {"Vzz_1e21_V_per_m2": 13.2, "asymmetry": 0.19}, "Se2": {"Vzz_1e21_V_per_m2": 2.1, "asymmetry": 0.78}, "Se3": {"Vzz_1e21_V_per_m2": 13.1, "asymmetry": 0.19}, "Se4": {"Vzz_1e21_V_per_m2": -2.21, "asymmetry": 0.65}}}, "ground_state": {"method": "r²SCAN+rVV10", "program": "dft", "energy_above_hull_meV_per_atom": 68, "magnetic_order": "none"}, "notes_on_the_results": {"notes": ["In 10²¹ V/m², Vzz comes out as +3.11 (asymmetry 0.07) at Pt. That isn't given as a value, since it's what is left of large parts that cancel, on which our codes have disagreed.", "By Löwdin's projections, Co1's d orbitals hold 7.83 electrons, and dxy + dx²−y² − (dxz + dyz)/2 − dz² is +0.03, with z along the axis of Vzz; Co2's d orbitals hold 7.83 electrons, and dxy + dx²−y² − (dxz + dyz)/2 − dz² is +0.03, with z along the axis of Vzz; Co3's d orbitals hold 7.83 electrons, and dxy + dx²−y² − (dxz + dyz)/2 − dz² is +0.07, with z along the axis of Vzz. These counts move charge from anions to cations, so they compare only between sites with like neighbours, and to about 0.03 electron. A positive imbalance makes Vzz more positive, but uneven p orbitals, which aren't counted, often outweigh it.", "At Se1, Se2, Se3 and Se4, a coarser mesh of k-points may change the gradient by up to a quarter, or by 0.04 × 10²¹ V/m² where it is small."]}, "run_times": {"this_property": ["r²SCAN+rVV10 single point with electric field gradients, 2 runs (18 atoms): 68 s (288 k-points) and 72 s (540 k-points) on 16 vCPUs (Intel Xeon).", "r²SCAN+rVV10 single point (18 atoms, 320 k-points): 74 s on 16 vCPUs (Intel Xeon).", "Together these used 57 vCPU-minutes."]}}